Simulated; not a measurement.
{"property": "capture of carriers at a defect's level", "host": "4H-SiC", "formula": "SiC", "space_group": "P6_3mc", "defect": "Ti on a site of Si next to an interstitial C", "symbol": "Ti_Si–C_i", "level": "(+1/0)", "lies_on": "the quasi-cubic site of Si", "series": ["Capture at the levels of Ti_Si–C_i in 4H-SiC", "Capture at the (+1/0) level of Ti_Si in 4H-SiC, alone and with a neighbouring defect", "Capture at the (+1/0) level of C_i in 4H-SiC, alone and with a neighbouring defect"], "method": "Every value is calculated by DFT, and not measured, in our plane-wave PAW DFT code. Each is under its method's name: the screened hybrid HSE06; DD-r²SCAN, which is r²SCAN with a share of 1/ε∞ = 0.151 of unscreened exact exchange; the middle-range hybrid HISS; or plain r²SCAN, whose gap is too narrow. The cell has 160 sites, on r²SCAN's lattice, with a shifted 2×2×2 k-mesh and smooth cutoffs centred on 390 eV (HSE06, DD-r²SCAN, HISS and r²SCAN). Each charge's start came from a search of many sites, shapes and spins in r²SCAN and HSE06, on an earlier build. HSE06 relaxed those starts. To find two states that a downhill path joins, one charge's structure is then given the other charge and relaxed. Each method relaxed both states at those spins, and followed each along the line through the minima, with closed shells kept unpolarised. Lower electronic states were searched for at both minima's structures, and not at the other points. The points take a looser SCF tolerance than the default, which moved a test's energy by under 0.2 meV. Where the carrier leaves its orbital on the defect, the difference of the two curves is extended as a straight line. Levels have Kumagai and Oba's correction (Phys. Rev. B 89, 195205), and count from that method's own band edges. The ions beyond the cell are added, as a second vibration that a point charge displaces, to the relaxation energies, Huang–Rhys factors, light, barriers and cross-sections. Cross-sections follow Alkauskas, Yan and Van de Walle (Phys. Rev. B 90, 075202), on each method's anharmonic curves. All take HSE06's electron–phonon coupling with the bands within 26 meV of the edge, uncorrected for the cell's charge, and a point charge's Sommerfeld factor at HSE06's harmonic mean mass. That analysis is by our own code. There is no spin–orbit coupling, dispersion term, vibrational entropy or narrowing of the gap by vibrations.", "lab_check": {"result": "This kind missed most of the marks that were set before it was compared with measurements. Only its levels passed. The figures are HSE06's, mostly for Si, Ge and GaN, and no gate oxide or silicon nitride was checked.", "levels": "Passed in HSE06 and DD-r²SCAN, and missed in the other two. 55 of 57 were found, and missed by 0.13 eV on average (10% of the gap), and by up to 0.67. DD-r²SCAN's missed by 0.13, HISS's by 0.18 and r²SCAN's by 0.28. Differences within a host missed by 0.14 eV, which is 90% of their mean size, though those over 0.2 eV had the right sign in 93% of pairs. The only three in oxides (Ga₂O₃ and ZnO) were all about 0.4 eV too shallow (34 to 71% of their depth). HSE06's gaps of GaN and AlN are 8% too narrow, and the other hybrids' 5 to 16% too wide. Oxides' gaps may be further off.", "relaxation_energies": "Missed. 20 were too large by 0.17 eV on average (53% of the measured mean), as an offset and not a factor, and the other hybrids' were larger still. In GaN about 0.07 eV of that comes from how the measured ones are defined. Changes within a host were good to 28%, and those over 0.1 eV had the right sign in 96% of pairs. Ten phonon energies were 37% too low, largely as they leave out the ions beyond the cell.", "light": "Missed. All 16 energies were too low, by 0.45 eV on average (17%; DD-r²SCAN's missed by 12% and HISS's by 11%) and by up to 1.3 in ZnO, though changes over 0.2 eV within a host all had the right sign. Ten widths in GaN were within 11% on average, but their order was unreliable.", "cross_sections": "Missed badly. 30 of 44 got a value. The 16 that release under three times their relaxation energy were off by a median factor of 10, and by up to 10⁵. The other 14 were off by a median factor of about 6,000, and by up to 10¹⁰ or more, nearly all too low, as were all 7 at attractive centres.", "barriers": "Missed. The cross-sections' own had a value for only 11, which missed by 0.02 eV on average, or as much as their size. Of the 16 classical barriers on the curves, 8 were under 0.1 eV, and the rest were 0.12 to 2.3 eV. So a high barrier or a small cross-section here doesn't show that the real capture is slow."}, "known_error": "A random sample, of 69 levels of 25 defects, was repeated in HSE06 in a cell about twice as large, at one k-point. In gaps over 2 eV the levels moved by 0.3% of the gap on average, the relaxation energies by 1.5% of their mean and the barriers by 5% of theirs. In narrower gaps those were 1.3%, 7% and 27%, the last mostly in a few cases. Cross-sections typically moved under twofold, but at worst by over 10⁵ (in Ge). By the later, fuller set of those repeats, about one in nine distances between the minima, and one in seven Huang–Rhys factors, moved by 10% or more. Searching 26 crossings in all coordinates changed their barriers by about 20% of their mean, and lowered 5 by over 0.1 eV. In a small cell, VASP's HSE06 repeated 172 sums of the two relaxation energies to 0.3% of their mean in the wider gaps, and to 0.5% in the narrower. In one more it ended in another electronic state, and was 55% higher. A barrier that rests on an extended curve is rough. Searching 61 defects again, with three times the random moves, found a lower state at 7 of their 183 stable charges (4%).", "definitions": "Q is the mass-weighted distance along the straight line from the higher charge's minimum (x = 0) to the lower's (x = 1). A charge's relaxation energy is its energy at the other's structure above its own minimum. Its phonon energy is from the cell's curvature along Q about that minimum, and its Huang–Rhys factor counts the phonons in its relaxation. A barrier on the curves is the least classical energy at which the two states meet, with the carrier at its band's edge. Tunnelling or a crossing off the line can make a real activation energy far lower, and a repulsive centre's field adds to it. Marcus's is (released − λ)²/4λ, for the mean relaxation energy λ, where the two are within twofold. A capture is inverted if it releases more than the final charge's relaxation energy. Light's energies are vertical ones, between the level and that band's edge. They're given where they lie in the gap and both charges keep the carrier on the defect, and don't show that it glows. A width is at half height, for a Gaussian. It takes one vibration along the line for all those in the cell, and so is narrower than they would give wherever soft and stiff ones both take part. A cross-section is for direct capture by many phonons alone, into one final structure, and is the coefficient over √(3kT/m), with the density-of-states mass. It leaves out capture through excited or hydrogen-like states, other vibrations, Auger capture and light, so a real one can be far larger. The carrier is taken to be in its band, though many oxides trap holes by themselves. A host's atom between the sites, with an empty site beside it, has sometimes just swung aside by about 1 Å, with its bonds whole. A small v is a vacancy.", "notes_with_values_in_HSE06_unless_they_name_another_method": ["Some of these results are doubtful; see the notes after them."], "band_gap_eV": {"HSE06": 3.14, "DD-r²SCAN": 3.5, "HISS": 3.68, "r²SCAN": 2.61}, "level_above_valence_band_eV": {"HSE06": 1.0, "DD-r²SCAN": 1.17, "HISS": 1.22, "r²SCAN": 0.72}, "distance_between_the_minima_u½Å": {"HSE06": 1.47, "DD-r²SCAN": 1.47, "HISS": 1.39, "r²SCAN": 1.51}, "longest_move_of_an_atom_Å": {"HSE06": 0.17, "DD-r²SCAN": 0.17, "HISS": 0.16, "r²SCAN": 0.17}, "part_of_each_relaxation_energy_from_ions_beyond_the_cell_eV": 0.09, "states": [{"charge": 1, "net_spin_μB": 1, "structure_in_HSE06": "One Ti lies 0.44 Å from a 4-fold site of Si, with 6 C at 1.98 to 2.59 Å. One C lies 0.83 Å from a 4-fold site of C, with 1 C at 1.29 Å, 1 Si at 1.78 Å and 1 Ti at 2.07 Å. Those two atoms are 2.07 Å apart. Of the host's other atoms, these have drawn apart: Si–C from 1.89 to 2.79 Å.", "relaxation_energy_eV": {"HSE06": 0.62, "DD-r²SCAN": 0.62, "HISS": 0.67, "r²SCAN": 0.57}, "phonon_energy_meV": {"HSE06": 42, "DD-r²SCAN": 42, "HISS": 47, "r²SCAN": 39}, "Huang_Rhys_factor": {"HSE06": 13.0, "DD-r²SCAN": 13.0, "HISS": 13.0, "r²SCAN": 13.0}}, {"charge": 0, "net_spin_μB": 0, "structure_in_HSE06": "One Ti lies on a 4-fold site of Si, with 6 C at 2.00 to 2.81 Å. One C lies 0.87 Å from a 4-fold site of C, with 1 C at 1.34 Å, 1 Si at 1.74 Å and 1 Ti at 2.00 Å. Those two atoms are 2.00 Å apart. Of the host's other atoms, these have drawn apart: Si–C from 1.89 to 2.84 Å.", "relaxation_energy_eV": {"HSE06": 0.71, "DD-r²SCAN": 0.72, "HISS": 0.75, "r²SCAN": 0.67}, "phonon_energy_meV": {"HSE06": 54, "DD-r²SCAN": 55, "HISS": 59, "r²SCAN": 52}, "Huang_Rhys_factor": {"HSE06": 12.0, "DD-r²SCAN": 12.0, "HISS": 12.0, "r²SCAN": 12.0}}], "electron_capture": {"reaction": "Ti_Si–C_i(+1) + e⁻ → Ti_Si–C_i(0)", "centre": "attractive", "energy_released_eV": {"HSE06": 2.14, "DD-r²SCAN": 2.33, "HISS": 2.46, "r²SCAN": 1.89}, "barrier_rests_on_an_extended_curve_in": "HSE06 and DD-r²SCAN", "Marcus's_barrier_eV": {"HSE06": 0.82, "DD-r²SCAN": 1.03, "HISS": 1.07, "r²SCAN": 0.65}, "emitted_light_eV": {"HSE06": 1.43, "DD-r²SCAN": 1.61, "HISS": 1.7, "r²SCAN": 1.21}, "its_width_at_0_K_eV": {"HSE06": 0.47, "DD-r²SCAN": 0.47, "HISS": 0.5, "r²SCAN": 0.45}, "absorbed_light_that_frees_the_carrier_eV": {"HSE06": 2.75, "DD-r²SCAN": 2.96, "HISS": 3.13, "r²SCAN": 2.45}, "doubts_on_the_cross_section": "In HSE06 the capture releases over three times its relaxation energy, where one vibration gives far too little, and other routes usually take over. An attractive centre often captures much faster through its hydrogen-like states.", "direct_multiphonon_cross_section_at_300_K_cm²": {"HSE06": 4.4e-20, "DD-r²SCAN": 2.2e-21, "HISS": 1.2e-21, "r²SCAN": 7.9e-19}, "its_range_among_the_hybrids_in_decades": 1.6, "in_HSE06": {"coupling_eV_per_u½Å": 0.03, "coupling_taken_at": "Ti_Si–C_i(0)", "Sommerfeld_factor_at_300_K": 9.5, "coefficient_at_300_K_cm³_per_s": 8.7e-13, "cross_section_cm²": {"150 K": 1.4e-20, "450 K": 2.2e-19}, "its_activation_energy_near_300_K_eV": 0.08}}, "hole_capture": {"reaction": "Ti_Si–C_i(0) + h⁺ → Ti_Si–C_i(+1)", "centre": "neutral", "energy_released_eV": {"HSE06": 1.0, "DD-r²SCAN": 1.17, "HISS": 1.22, "r²SCAN": 0.72}, "barrier_rests_on_an_extended_curve_in": "HSE06, DD-r²SCAN and r²SCAN", "barrier_on_the_curves_eV": {"HSE06": 0.08, "r²SCAN": 0.01}, "Marcus's_barrier_eV": {"HSE06": 0.04, "DD-r²SCAN": 0.09, "HISS": 0.09, "r²SCAN": 0.0}, "emitted_light_eV": {"HSE06": 0.39, "DD-r²SCAN": 0.54, "HISS": 0.55, "r²SCAN": 0.15}, "its_width_at_0_K_eV": {"DD-r²SCAN": 0.43}, "absorbed_light_that_frees_the_carrier_eV": {"HSE06": 1.71, "DD-r²SCAN": 1.89, "HISS": 1.98, "r²SCAN": 1.39}, "direct_multiphonon_cross_section_at_300_K_cm²": {"HSE06": 4.5e-15, "DD-r²SCAN": 1.2e-15, "HISS": 1.2e-15, "r²SCAN": 1.7e-14}, "its_range_among_the_hybrids_in_decades": 0.6, "in_HSE06": {"coupling_eV_per_u½Å": 0.051, "coupling_taken_at": "Ti_Si–C_i(+1)", "Sommerfeld_factor_at_300_K": 1.0, "coefficient_at_300_K_cm³_per_s": 4.1e-08, "cross_section_cm²": {"150 K": 5.3e-15, "450 K": 4.5e-15}, "its_activation_energy_near_300_K_eV": 0.0}}, "agreement_between_methods": {"the_level_lies": {"in the gap's lower half": "HSE06, DD-r²SCAN, HISS and r²SCAN"}, "the_lower_barrier_on_the_curves_is": {"the hole's": "HSE06, DD-r²SCAN, HISS and r²SCAN"}, "the_electron's_capture_is": {"inverted": "HSE06, DD-r²SCAN, HISS and r²SCAN"}, "the_hole's_capture_is": {"inverted": "HSE06, DD-r²SCAN, HISS and r²SCAN"}, "range_of_λ_among_the_hybrids_as_percent_of_its_mean": 8}, "atoms_in_HSE06": {"orbital_that_takes_the_carrier": "By Löwdin's projections at x = 0.5 and one k-point, which can make like atoms differ, it has 30% on Ti1 (mostly d), 26% on C2 (mostly p) and 13% on C1 (mostly p), and 3% on the half of the atoms that is furthest from the defect.", "bonds_and_near_distances_that_change_most_Å_from_+1_to_0": ["Ti1–C2 2.305 → 2.058", "C6–Ti1 2.588 → 2.807", "C1–Ti1 2.073 → 1.997", "C1–C2 1.289 → 1.336", "Si1–C1 1.784 → 1.737", "C5–Ti1 2.014 → 2.053"], "columns": "atom | place at x = 0, in Å from the defect's middle | move to x = 1, in Å | moments at x = 0 and 1, in μB | Bader charges likewise", "nearest_atoms": ["C1 | 0.32 0.18 0.97 | 0.06 0.03 0.05 | 0.13 0.00 | -0.91 -1.05", "Ti1 | -0.32 -0.18 -0.97 | -0.01 -0.01 0.17 | 0.29 0.00 | 1.83 1.81", "C2 | -0.77 -0.44 1.27 | -0.01 0.00 -0.08 | 0.23 0.00 | -1.28 -1.55", "Si1 | 1.55 0.90 2.04 | 0.01 0.01 0.05 | 0.05 0.00 | 2.88 2.88", "C3 | 1.39 -1.17 -1.19 | -0.01 0.00 -0.02 | 0.01 0.00 | -2.61 -2.66", "C4 | -0.32 1.79 -1.19 | -0.01 -0.01 -0.02 | 0.01 0.00 | -2.61 -2.67", "C5 | -2.05 -1.18 -1.20 | -0.02 -0.01 -0.05 | 0.05 0.00 | -2.65 -2.72", "C6 | -0.33 -0.19 -3.56 | 0.00 0.00 -0.05 | 0.00 0.00 | -2.81 -2.83"]}, "curves_in_HSE06": {"columns": "x | Q in u½Å | the cell's energy in eV above its own minimum, of Ti_Si–C_i(+1) | of Ti_Si–C_i(0). Brackets mark a point that the curve leaves out, as one charge's electrons are changing their state there or before it, and a dash one that wasn't obtained.", "points": ["-2.66 | -3.92 | 2.506 | (4.747)", "-1.92 | -2.83 | 1.392 | (3.636)", "-1.20 | -1.76 | 0.571 | 2.367", "-0.54 | -0.79 | 0.124 | 1.312", "0.00 | 0.00 | 0.000 | 0.617", "0.25 | 0.37 | 0.030 | 0.364", "0.50 | 0.74 | 0.124 | 0.170", "0.75 | 1.10 | 0.288 | 0.045", "1.00 | 1.47 | 0.527 | 0.000", "1.45 | 2.13 | (1.118) | 0.165", "1.84 | 2.71 | (1.710) | 0.630", "2.22 | 3.27 | – | 1.431", "2.59 | 3.81 | – | 2.636"]}, "host_crystal": {"primitive_cell_Å": ["3.0779 0.0000 0.0000", "-1.5390 2.6655 0.0000", "0.0000 0.0000 10.0772"], "supercell_matrix": [[0, 4, 0], [2, -1, -1], [-5, -2, 0]], "nearest_image_Å": 12.3, "means_over_directions_in_r²SCAN": {"optical_permittivity": 6.64, "static_permittivity": 10.0, "mean_longitudinal_optical_phonon_meV": 121}, "masses_of_one_band_and_valley_in_HSE06": {"electron": {"density_of_states": 0.35, "harmonic_mean": 0.34}, "hole": {"density_of_states": 1.6, "harmonic_mean": 0.68}}}, "notes_on_the_results": {"notes_with_values_in_HSE06_unless_they_name_another_method": ["Ti_Si–C_i(+1) is never the lowest charge (a negative U), by at least 0.01 eV: +2 and 0 are equal at 1.01 eV from the valence band's edge."]}, "run_times": ["HSE06 relaxation and search for lower electronic states in our DFT code, 3 runs (161 atoms): 22 to 36 s each on one H100.", "HSE06 in our DFT code: both charges' relaxations, the points of both curves, and the searches for lower electronic states (161 atoms): 219 s on one H100.", "HSE06 relaxation of the perfect supercell, and band edges in the primitive cell, in our DFT code (160 atoms): 12 s on one H200.", "HSE06 electron–phonon couplings with the band edges in our DFT code (161 atoms): 91 s on one H100.", "DD-r²SCAN in our DFT code: both charges' relaxations, the points of both curves, and the searches for lower electronic states (161 atoms): 222 s on one H100.", "DD-r²SCAN relaxation of the perfect supercell, and band edges in the primitive cell, in our DFT code (160 atoms): 15 s on one H100.", "HISS in our DFT code: both charges' relaxations, the points of both curves, and the searches for lower electronic states (161 atoms): 248 s on one H100.", "HISS relaxation of the perfect supercell, and band edges in the primitive cell, in our DFT code (160 atoms): 33 s on one H200.", "r²SCAN in our DFT code: both charges' relaxations, the points of both curves, and the searches for lower electronic states (161 atoms): 857 s on 32 vCPUs (AMD EPYC 9755).", "r²SCAN relaxation of the perfect supercell, and band edges in the primitive cell, in our DFT code (160 atoms): 17 s on 32 vCPUs (AMD EPYC)."]}